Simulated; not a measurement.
{"formula": "Cs5PaF9", "space_group": "Cmc2_1", "property": "electric field gradients and quadrupole couplings", "method": {"name": "r²SCAN", "program": "dft", "known_error": "In our tests on 74 crystals, none a known magnet or with a U, 83 quadrupole couplings lay typically 10% from the measured ones, but small ones can be far off, and in four salts with nearly degenerate d orbitals Fe's Mössbauer splittings were mostly 1.6 to 3 times too large."}, "notes": ["The gradients are for atoms at rest. Vzz is the tensor's principal value of largest size. A coupling is the size of eQVzz/h, for the isotope's tabulated quadrupole moment Q (Stone, IAEA, INDC(NDS)-0833, 2021). A site's number counts its element's sites in the structure's order.", "Spin–orbit coupling is left out, which can move the gradients at and beside Pa. In our tests it moved some heavy elements' by next to nothing, and Bi's in Bi₂Se₃ by over half.", "The gradients are those of the magnetic state, whose order, uneven filling of the orbitals or slight distortion can give a site a gradient or an asymmetry that the structure's symmetry forbids. Where it makes a site's atoms differ, the largest is given. An NQR line leaves out the hyperfine field of that order, which would split it.", "The remaining notes are on the crystal's structure and ground state.", "Few compounds of Pa have been made, so a missing competing phase is likelier than usual.", "A partly filled 5f shell has several states in r²SCAN, and a calculation can end in one that is up to 0.1 eV per atom above the lowest, with another gap and another ranking of the magnetic orders.", "r²SCAN puts the filled 5f levels of protactinium too high and the empty ones too low, so the real gap may be much wider than r²SCAN's, as it was by 1.5 to 2 eV in our tests of three dioxides.", "With spin–orbit coupling a gap in r²SCAN is usually too narrow, so it needn't be nearer the real one than the gap without.", "r²SCAN can choose the wrong magnetic order, or give one to a crystal that really has none."], "caution": "Some of these results are doubtful; see the notes after them.", "structure": {"cell": {"a": 8.606, "b": 13.966, "c": 11.484}, "sites": [["Cs", "4a", 0, 0.0775, 0], ["Cs", "8b", 0.2423, 0.3939, 0.19], ["Cs", "8b", 0.2494, 0.3617, 0.8424], ["Pa", "4a", 0, 0.3352, 0.5341], ["F", "4a", 0, 0.0171, 0.2528], ["F", "4a", 0, 0.1633, 0.5143], ["F", "4a", 0, 0.2574, 0.7205], ["F", "4a", 0, 0.2968, 0.3412], ["F", "4a", 0, 0.4468, 0.678], ["F", "8b", 0.1642, 0.4536, 0.4595], ["F", "8b", 0.2475, 0.2129, 0.0593]], "relaxed_in": "r²SCAN", "starting_structure": "a guess, made by putting other elements into another crystal's structure, and relaxing or resizing it with learned potentials"}, "values": {"sites": {"Cs1": {"Vzz_1e21_V_per_m2": 10.7, "asymmetry": 0.85, "Vzz_axis": "at 69° to its shortest bond (to F)", "isotope": "133Cs", "quadrupole_coupling_size_MHz": 0.889, "highest_NQR_line_MHz": 0.176}, "Cs2": {"Vzz_1e21_V_per_m2": 9.85, "asymmetry": 0.8, "Vzz_axis": "at 75° to its shortest bond (to F)", "isotope": "133Cs", "quadrupole_coupling_size_MHz": 0.817, "highest_NQR_line_MHz": 0.163}, "Cs3": {"Vzz_1e21_V_per_m2": -10.1, "asymmetry": 0.72, "Vzz_axis": "at 61° to its shortest bond (to F)", "isotope": "133Cs", "quadrupole_coupling_size_MHz": 0.841, "highest_NQR_line_MHz": 0.17}, "Pa": {"Vzz_1e21_V_per_m2": null}, "F1": {"Vzz_1e21_V_per_m2": 0.6, "asymmetry": 0.7}, "F2": {"Vzz_1e21_V_per_m2": 3.64, "asymmetry": 0.35}, "F3": {"Vzz_1e21_V_per_m2": 3.63, "asymmetry": 0.5}, "F4": {"Vzz_1e21_V_per_m2": -2.43, "asymmetry": 0.79}, "F5": {"Vzz_1e21_V_per_m2": -2.49, "asymmetry": 0.74}, "F6": {"Vzz_1e21_V_per_m2": 2.87, "asymmetry": 0.68}, "F7": {"Vzz_1e21_V_per_m2": -2.8, "asymmetry": 0.59}}}, "ground_state": {"method": "r²SCAN", "program": "dft", "energy_above_hull_meV_per_atom": 0, "magnetic_order": "ferromagnetic", "kind_of_order_is_decided_in_this_method": false}, "notes_on_the_results": {"notes": ["In 10²¹ V/m², Vzz comes out as −12.2 (asymmetry 0.23) at Pa. That isn't given as a value, since the f shell may be partly filled, and this calculation can't be relied on for which of its orbitals are filled.", "Where the asymmetry is near 1, Vzz's sign and axis say little.", "The remaining notes are on the crystal's structure and ground state.", "The ground state's moments on protactinium are the spins alone, without the orbital moments that spin–orbit coupling brings. The real moments on protactinium, and their order, may be quite different, or they may vanish.", "The magnetic order is undecided, since the lowest states are too close to rank with confidence. The spins lie 7.4 Å or more apart and hardly couple, so they would be paramagnetic at all but the lowest temperatures."]}, "run_times": {"this_property": ["r²SCAN single point with electric field gradients (30 atoms, 60 k-points, spin-polarised): 2.0 min on 16 vCPUs (Intel Xeon)."]}}